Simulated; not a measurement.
{"formula": "SmYb4O(BO3)3", "space_group": "Cm", "property": "band gap", "method": {"name": "HSE06, without phonons or spin–orbit coupling", "program": "our DFT code", "known_error": "In our tests on two compounds of divalent ytterbium, HSE06's gap without spin–orbit coupling was 0.3 and 0.85 eV narrower than the measured one."}, "notes": ["Real 4f levels can lie within the gap, and absorb light below it.", "Spin–orbit coupling, which is left out, may narrow this gap.", "Coordinates of k are in the reciprocal axes of the conventional cell.", "The remaining notes are on the crystal's structure and ground state.", "Sm is calculated as trivalent, with its 4f electrons held in the core, so their moment and levels are left out. Its PAW file is pslibrary's, regenerated with an added f projector that was set by agreement with VASP.", "r²SCAN binds trivalent Yb too weakly, by about 0.6 eV for each Yb atom beyond its usual error, and divalent YbCl₂ by 0.4, in our tests against measurement.", "r²SCAN puts ytterbium's filled 4f states too high, so the real gap may be much wider than r²SCAN's.", "The ground state's values with spin–orbit coupling are our DFT code's without it, plus the changes that VASP finds in r²SCAN, since our DFT code can't add it with our PAW files that hold 4f electrons in the core."], "structure": {"cell": {"a": 8.087, "b": 16.012, "c": 3.613, "beta": 101.5}, "sites": [["Sm", "2a", 0.0014, 0, 0.0018], ["Yb", "4b", 0.1424, 0.3887, 0.3283], ["Yb", "4b", 0.2624, 0.1822, 0.6536], ["B", "2a", 0.378, 0, 0.7004], ["B", "4b", 0.4496, 0.3051, 0.0862], ["O", "2a", 0.2041, 0, 0.6053], ["O", "2a", 0.8237, 0, 0.4209], ["O", "4b", 0.0881, 0.144, 0.0772], ["O", "4b", 0.2919, 0.327, 0.8863], ["O", "4b", 0.4639, 0.075, 0.7494], ["O", "4b", 0.4693, 0.2318, 0.2884]], "relaxed_in": "r²SCAN", "starting_structure": "a guess, made by putting other elements into another crystal's structure, and relaxing or resizing it with learned potentials"}, "values": {"band_gap_eV": 1.57, "gap_type": "direct", "valence_top_at": "Γ", "conduction_bottom_at": "Γ", "least_direct_gap_eV": 1.57, "band_gap_with_spin_orbit_eV": null}, "ground_state": {"method": "r²SCAN", "program": "our DFT code", "energy_above_hull_meV_per_atom": 49, "band_gap_eV": 0.07, "band_gap_with_spin_orbit_eV": 0.0, "magnetic_order_without_the_4f_moments_of_Sm": "none"}, "notes_on_the_results": {"notes": ["The valence bands are as high at the zone-boundary point k = (0.5, 0.5, 0), to within 0.01 eV.", "The gap with spin–orbit coupling isn't calculated, since our PAW files with 4f electrons in the core are only scalar-relativistic. The change that VASP finds in the ground state's gap can't stand in for it, since that gap is closed or may be inverted."]}, "run_times": {"this_property": ["Our DFT code, HSE06 single point with band energies (18 atoms, 81 k-points, bands at 6 k-points): 6.6 min on 16 vCPUs (Intel Xeon)."]}}